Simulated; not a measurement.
{"formula": "Rb5LiSb2", "space_group": "P6_3/mmc", "property": "Mössbauer parameters", "of": {"nucleus": "121Sb"}, "method": {"name": "r²SCAN+rVV10", "program": "dft", "known_error": "In our tests its isomer shifts missed 16 measured ones by 0.5 mm/s on average, and its quadrupole couplings missed 83 measured ones of various elements, three of them Sb's, by 10% in the median."}, "notes": ["The parameters are for atoms at rest. Velocities are for the γ ray of 37.13 keV. The coupling is eQVzz, for the ground level's tabulated quadrupole moment Q of −543 mb (Stone, IAEA, INDC(NDS)-0833, 2021).", "The isomer shift is against InSb, from the density at the nucleus by a straight line that is fitted to the measured shifts of 16 sites. In our tests that line put InSb itself at +0.47 mm/s, and not at zero. How well it ranks similar crystals hasn't been tested.", "Spin–orbit coupling is left out, which can move the gradients at and beside Sb. In our tests it moved some heavy elements' by next to nothing, and Bi's in Bi₂Se₃ by over half.", "The remaining notes are on the crystal's structure and ground state.", "Without spin–orbit coupling, a narrow gap in r²SCAN+rVV10 of a compound of Sb, Te, Hg or Tl can be too wide as well as too narrow."], "values": {"sites": {"Sb": {"isomer_shift_mm_per_s": 0.86, "quadrupole_coupling_mm_per_s": 0.62, "Vzz_1e21_V_per_m2": -1.4, "asymmetry": 0, "Vzz_axis": "along c (towards a neighbouring Li)"}}}, "structure": {"cell": {"a": 6.289, "c": 20.886}, "sites": [["Rb", "2c", "1/3", "2/3", 0.25], ["Rb", "4e", 0, 0, 0.1357], ["Rb", "4f", "1/3", "2/3", 0.052], ["Li", "2d", "1/3", "2/3", 0.75], ["Sb", "4f", "1/3", "2/3", 0.6248]], "relaxed_in": "r²SCAN+rVV10", "starting_structure": "a calculated one from the Alexandria database"}, "ground_state": {"method": "r²SCAN+rVV10", "program": "dft", "energy_above_hull_meV_per_atom": 18, "magnetic_order": "none"}, "notes_on_the_results": {"notes": ["By Löwdin's projections, Sb's valence shell holds 1.76 s and 4.76 p electrons, of which the p orbital along the axis of Vzz holds 1.57 electrons, and the two across it 1.60 each on average. These counts move charge from anions to cations, so they compare only between sites with like neighbours, and to about 0.03 electron. In our tests an imbalance of under 0.2 electron followed the gradient poorly. In a few test crystals an s electron was worth about −19 mm/s of shift, and a p electron +1."]}, "run_times": {"this_property": ["r²SCAN+rVV10 single point with electric field gradients (16 atoms, 72 k-points): 54 s on 4 vCPUs (Intel Xeon).", "r²SCAN+rVV10 single point (16 atoms, 72 k-points): 56 s on 4 vCPUs (Intel Xeon).", "Together these used 7.3 vCPU-minutes."]}}